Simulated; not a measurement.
{"formula": "Na2DyTmTe4", "space_group": "P2/m", "property": "effective masses", "method": {"name": "r²SCAN+rVV10 without spin–orbit coupling or phonons, as the bare bands' conductivity masses, averaged over each edge's carriers at 300 K", "program": "Our DFT code and BoltzTraP2 26.3.1", "known_error": "We have no test with 4f electrons in the core, and in our tests against HSE06 with spin–orbit coupling, r²SCAN's mean masses were 8% off for the electrons of 12 semiconductors and 13% off for the holes of nine, which were mostly too light."}, "notes": ["A carrier's mass is the harmonic mean over directions.", "The distance to the next band is the least at one k-point, among the states within 0.1 eV of the edge.", "Spin–orbit coupling on its heavy atoms can change the masses markedly.", "Real 4f levels, which are left out, can lie within the gap, and then take the place of a band edge.", "Coordinates of k are in the reciprocal axes of the conventional cell.", "The remaining notes are on the crystal's structure and ground state.", "Dy and Tm are calculated as trivalent, with their 4f electrons held in the core, so those moments and levels are left out. Their PAW files are pslibrary's, regenerated with an added f projector that was set by agreement with VASP.", "Tm's empty 4f level may really lie below the conduction band, and narrow the gap.", "The gap in r²SCAN+rVV10 is typically 20 to 30% too narrow, by our tests.", "With spin–orbit coupling a gap in r²SCAN+rVV10 is usually too narrow, so it needn't be nearer the real one than the gap without.", "The ground state's values with spin–orbit coupling are our DFT code's without it, plus the changes that VASP finds in r²SCAN, since our DFT code can't add it with our PAW files that hold 4f electrons in the core."], "caution": "The crystal's structure or ground state is in some doubt; see the notes after the results.", "structure": {"cell": {"a": 7.552, "b": 4.366, "c": 7.838, "beta": 108.74}, "sites": [["Na", "1a", 0, 0, 0], ["Na", "1e", 0.5, 0.5, 0], ["Dy", "1f", 0, 0.5, 0.5], ["Tm", "1g", 0.5, 0, 0.5], ["Te", "2m", 0.2473, 0, 0.7344], ["Te", "2n", 0.2584, 0.5, 0.2671]], "relaxed_in": "r²SCAN+rVV10", "starting_structure": "a calculated one from the Alexandria database"}, "values": {"electron_mass_mₑ": 0.47, "electron_masses_by_direction_mₑ": {"at 3° from a": 0.4, "along b": 0.41, "at 3° from the normal to the ab plane": 0.66}, "electron_density_of_states_mass_mₑ": 1.1, "effective_density_of_conduction_states_at_300_K_per_cm3": 2.9e+19, "conduction_bottom_at": "zone-boundary point k = (0.5, 0.5, −0.5)", "distance_to_the_next_conduction_band_eV": 0.01, "hole_mass_mₑ": 0.52, "hole_masses_by_direction_mₑ": {"along a": 0.37, "along b": 0.38, "normal to the ab plane": 2.5}, "hole_density_of_states_mass_mₑ": 0.96, "effective_density_of_valence_states_at_300_K_per_cm3": 2.4e+19, "valence_top_at": "Γ", "distance_to_the_next_valence_band_eV": 0.01}, "ground_state": {"method": "r²SCAN+rVV10", "program": "our DFT code", "energy_above_hull_meV_per_atom": 0, "magnetic_order_without_4f_moments": "none"}, "notes_on_the_results": {"notes": ["The conduction band comes within 0.02 eV of its bottom at Γ too.", "The remaining notes are on the crystal's structure and ground state.", "The ground state's band edges weren't searched for again with spin–orbit coupling, so its gap with that may be too wide."]}, "run_times": {"this_property": ["Our DFT code, r²SCAN+rVV10 single point with band energies, 5 runs (8 atoms, 36 k-points): from 8 s (bands at 72 k-points) to 28 s (bands at 320 k-points) on 16 vCPUs (Intel Xeon), summing to 92 s.", "BoltzTraP2, band interpolation and Boltzmann transport (8 atoms, 5 bands, 570 irreducible k-points): 6 s on 4 vCPUs (AMD EPYC).", "Together these used 25 vCPU-minutes."]}}